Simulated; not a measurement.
{"formula": "CoO", "space_group": "F-43m", "property": "band gap", "method": {"name": "HSE06, without phonons or spin–orbit coupling", "program": "dft", "known_error": "In our tests on 44 magnetic insulators of 3d metals, HSE06 missed the measured gap, mostly an edge of absorption, by 0.7 eV on average, and was usually too wide."}, "notes": ["Whether the gap is direct is judged in the zone of the magnetic cell, which is 4 times as large as the crystal's primitive cell and folds its bands.", "The remaining notes are on the crystal's structure and ground state.", "r²SCAN+U can choose the wrong magnetic order, or give one to a crystal that really has none."], "caution": "The crystal's structure or ground state is in some doubt; see the notes after the results.", "structure": {"cell": {"a": 4.56}, "sites": [["Co", "4a", 0, 0, 0], ["O", "4c", 0.25, 0.25, 0.25]], "relaxed_in": "r²SCAN+U (U = 2.3 eV on Co)", "starting_structure": "a calculated one from the Materials Project"}, "values": {"band_gap_eV": 2.36, "gap_type": "indirect", "least_direct_gap_eV": 2.49, "sizes_of_the_largest_moments_within_atomic_spheres_μB": {"Co": 2.46}}, "measured": ["Measured on CoO (Fm-3m): ordered moment 3.864 μB (for Co, 100 K, neutron powder diffraction).", "Measured on CoO (NaCl type, Fm-3m): ordered moment 3.8 μB (for Co, extrapolated to 0 K).", "Measured on CoO (Fm-3m): ordered moment 3.8 μB (for Co, bulk)."], "ground_state": {"method": "r²SCAN+U", "program": "dft", "energy_above_hull_meV_per_atom": 0, "band_gap_eV": 1.47, "magnetic_order": "antiferromagnetic"}, "notes_on_the_results": {"notes": ["The remaining notes are on the crystal's structure and ground state.", "The lowest calculated mixture of competing phases rests on the fitted energy of Co, with which that metal's compounds are usually off by 0.1 eV for each of its atoms, and seldom by over 0.3. Alloys and other metal-rich compounds of Co are left out in r²SCAN+U, and one of them might lower the mixture.", "In its magnetic order, a distortion strains the crystal by up to 0.5%, which is averaged out in the structure that is given."]}, "run_times": {"this_property": ["HSE06 single point with band energies (8 atoms, 75 k-points, bands at 4 k-points, spin-polarised): 20 s on 16 vCPUs (AMD EPYC)."]}}